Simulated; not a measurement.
{"title": "Si₂H₆(g) → SiH₃* + SiH₃*, at whichever two nearby dimer atoms give the lowest path (bare Si and bare Si) on Si(001)-2×1, strained by +1.5% in its plane", "sort": "dissociative adsorption", "process": "epitaxy on Si from the vapour, or its doping, pretreatment or contamination", "equation": "Si₂H₆(g) → SiH₃* + SiH₃*", "surface": "Si(001)-2×1, strained by +1.5% in its plane: rows of dimers, eight to a cell. It is clean. The site is whichever two nearby dimer atoms give the lowest path (Si and Si), which are bare. In the equation, * marks a group on the surface.", "molecules": ["disilane"], "series": [{"series": "dissociative adsorption, as the strain changes (reaction: Si₂H₆(g) → SiH₃* + SiH₃*; crystal: Si; face: (001)-2×1; cover of the other sites: none; at whichever two nearby dimer atoms give the lowest path (bare Si and bare Si))", "what_changes": "the strain", "here": "strained by +1.5% in its plane"}, {"series": "dissociative adsorption, as the reaction changes (crystal: Si; face: (001)-2×1; cover of the other sites: none; strain: strained by +1.5% in its plane; at whichever two nearby dimer atoms give the lowest path (bare Si and bare Si))", "what_changes": "the reaction", "here": "Si₂H₆(g) → SiH₃* + SiH₃*"}, {"series": "dissociative adsorption, as the crystal changes (reaction: Si₂H₆(g) → SiH₃* + SiH₃*; face: (001)-2×1; cover of the other sites: none; site: whichever two nearby dimer atoms give the lowest path; strain: strained by +1.5% in its plane)", "what_changes": "the crystal", "here": "Si, at whichever two nearby dimer atoms give the lowest path (bare Si and bare Si)"}], "method": {"slab": "The slab has 7 atomic layers, and was built, before its strain, at the bulk's r²SCAN+rVV10 lattice constants. Its lowest two layers are held, as is the underside's ending of H. The top's reconstruction and cover were chosen, and weren't tested against others. For this record DFT relaxed all but the 64 held atoms of the slab's 144 (Si₁₁₂H₃₂), in a periodic cell of 15.61 by 15.61 Å at 90° (2.44 nm²) that is 27.5 Å high.", "dft": "Plane-wave PAW DFT in our DFT code, with a cutoff of 510 eV (around which the plane waves fade out), the single k-point (0.25, 0.25), Gaussian smearing of 0.02 eV and a dipole correction. Each gas is one molecule in a box, at the same cutoff. Structures were converged on r²SCAN+rVV10's own forces, to 0.03 eV/Å unless a doubt says otherwise, by our optimiser, in which a learned potential only chooses the next point. Each energy is then a single point with a search for lower electronic states, magnetic ones included. The values in HSE06-D3(BJ), rev-vdW-DF2 and RPBE are such single points on r²SCAN+rVV10's structures, and not those methods' own minima or saddles. RPBE has no dispersion term, so can put a state that dispersion binds, as it does a large adsorbed molecule, far too high.", "search": "Paths were searched with the potential PET-MAD (PET-MAD-S 1.6, learned from r²SCAN without spin), with D3(BJ) added. From 10 choices of reacting atoms it relaxed 336 poses with the bonds half made, tried to climb from 53 of them to saddles, and drove the bonds from 30 other starts, and found 17 paths, repeats included. The choices were of these sorts: the two halves go to the two atoms of one dimer; the two halves go to neighbouring atoms of two dimers in one row; the two halves go to facing atoms of two dimer rows; the two halves go to opposite ends of two neighbouring dimers. 6 of the lowest paths were then tried in DFT. The record gives one that runs downhill from the gas if there is one, and otherwise the lowest, preferring those without side reactions. Each saddle has a negative curvature in DFT, and was followed down on both sides. A lower path, or another reaction altogether, may exist. Any barrier between the gas and the path's start wasn't searched for in DFT. For the adsorbed gas, DFT also began from a like step's form, with this step's elements put in and relaxed on a learned potential.", "zero_point_terms": "They are harmonic, from the vibrations of 14 atoms at and around the reacting bonds, with all the others held. Each is for r²SCAN+rVV10's own states, and needn't suit a method whose value is between others.", "warnings": "The optimiser's points go through the program's interface for dynamics, which can warn of a trajectory's energy whenever the search jumps to an unrelated structure. A real change of electronic state at a given structure shows against its single point, and is then listed as a doubt."}, "known_errors": ["This sort of step missed our check against measurements. Against 3 measured activation energies of hydrides' and HCl's sticking on Si(001) and Ge(001), with zero-point terms added and the lowest of our mechanisms for each, r²SCAN+rVV10 was off by 0.33 eV on average (98% of their mean size), and too low in each. On the same structures the error was 0.26 eV (77%) in HSE06-D3(BJ), 0.21 eV (62%) in rev-vdW-DF2, 0.19 eV (57%) in RPBE. An apparent activation energy of sticking is only a rough measure of the saddle's energy from the gas.", "In 94 random steps of this kind, a second search with two to four times the tries found a path more than 0.1 eV lower, or one with no barrier, in 6, where barriers averaged 1.0 eV. Six slower ones hadn't ended, and neither search can find a mechanism that wasn't among its routes.", "On our structures, mostly of non-metals, VASP's single points repeated 133 of r²SCAN+rVV10's barriers to 0.008 eV on average (1% of their mean size), and 159 reaction energies to 0.012 eV (1%). A finer k-mesh moved such values by under 0.01 eV on average (under 1%), and by 0.17 eV at most.", "Energies are electronic ones, extrapolated to no smearing, with no zero-point, thermal or entropy terms and no spin–orbit coupling. They hold for this slab and coverage, and the slab's size wasn't varied for this case."], "doubts": ["Some of these results are doubtful; see the notes after them."], "reacting_bonds": {"site_and_mechanism": "the two halves go to the two atoms of one dimer", "bonds_to_form": ["Si145–Si11", "Si146–Si12"], "bonds_to_break": ["Si145–Si146"]}, "outcome": "One saddle was found on the path.", "values": [{"quantity": "barrier", "definition": "The energy of the saddle less that of the adsorbed complex. The path itself starts 0.06 eV above the latter, and no barrier between those two was calculated. In RPBE, another of the path's saddles or minima gives a larger value, which is the one given.", "eV": null}, {"quantity": "saddle's energy from the gas", "definition": "The energy of the saddle less that of the reactants apart. It's negative where the saddle lies below the gas's level.", "eV": null}, {"quantity": "reverse barrier", "definition": "The energy of the saddle less that of the path's end.", "eV": null}, {"quantity": "largest rise", "definition": "Each method's own largest rise from one state to a later one, between the reactants and the products, among the states that it calculated. In r²SCAN+rVV10 it's from the adsorbed complex to the saddle.", "eV": null}, {"quantity": "adsorption energy", "definition": "The energy of the adsorbed complex less that of the reactants apart. It's negative where the gas binds, before it reacts. Only places near the reacting sites were searched.", "eV": {"r²SCAN+rVV10": -0.63, "HSE06-D3(BJ)": -0.82, "rev-vdW-DF2": -0.61, "RPBE": 0.12}, "agreement": "The slab's 3 methods with dispersion agree on the sign, and span 0.21 eV, or 33% of r²SCAN+rVV10's value. RPBE, without dispersion, has the opposite sign to r²SCAN+rVV10.", "zero_point_term_to_add_eV": {"r²SCAN+rVV10": 0.02}}, {"quantity": "reaction energy", "definition": "The energy of the path's end less that of the reactants apart. It's negative where the step releases energy. The product is the minimum in which this path ends, and may not be the lowest.", "eV": {"r²SCAN+rVV10": -2.61, "HSE06-D3(BJ)": -2.77, "rev-vdW-DF2": -2.41, "RPBE": -1.83}, "agreement": "The slab's 3 methods with dispersion agree on the sign, and span 0.36 eV, or 14% of r²SCAN+rVV10's value. RPBE, without dispersion, has the same sign as r²SCAN+rVV10.", "zero_point_term_to_add_eV": {"r²SCAN+rVV10": 0.05}}], "notes": ["A separate search over sites and conformers found no product of this equation alone that lies more than 0.05 eV below this path's.", "No rate is given, since the barrier or the vibrations that were calculated don't support one.", "HSE06-D3(BJ)'s values are less sure, since the program warned of the surface before the step, the path's start, the saddle, the path's end and the adsorbed complex (dispersion reference change)."], "states": {"about": "All of these are r²SCAN+rVV10's, unless a key names another method. An atom's number is its place in the cell, and a bonded neighbour is any atom within about 1.3 times the sum of the covalent radii, which at a saddle can be a mere contact. Energies count from the surface before the step, with any arriving gas far away. An imaginary wavenumber is from DFT's curvature along a direction that the optimiser's model gave, so its size is a lower limit. Stiff vibrations are the harmonic ones above 1300 cm⁻¹, of the atoms around the reacting bonds alone. Bader's charges are left out where their basins were doubtful, and on a slab with covalent bonds between like atoms, where their signs can mislead. Löwdin's are on another scale, and are too positive by the electrons that their orbitals miss, as their mean shows. A slab's gap and edges are those of the whole thin slab at its k-points, surface states and underside included, so they aren't the material's own. Those points omit Γ, so they can overstate even the slab's gap, and serve only to compare states. Where a molecule has no bound empty level, its LUMO is a state of its box. The dipole is the whole cell's, and is positive where its positive end is on top.", "in_order": [{"state": "the surface before the step", "is": "a minimum", "bonded_neighbours_Å": {"Si11": "Si12 2.33, Si27 2.35, Si23 2.35", "Si12": "Si11 2.33, Si24 2.39, Si28 2.39"}, "loewdin_charges_e": {"Si11": 0.23, "Si12": -0.12, "mean of all atoms": 0.04}, "gap_eV": {"r²SCAN+rVV10": 0.42, "HSE06-D3(BJ)": 0.79}, "band_edges_from_the_vacuum_eV": {"r²SCAN+rVV10": {"highest_filled": -5.27, "lowest_empty": -4.85}, "HSE06-D3(BJ)": {"highest_filled": -5.43, "lowest_empty": -4.64}}, "dipole_e_Å": -0.34}, {"state": "the arriving gas", "is": "a molecule of Si₂H₆", "lengths_Å": {"Si145–Si146": 2.34}, "stiff_vibrations_per_cm": [2209, 2214, 2215, 2216, 2224, 2225], "bonded_neighbours_Å": {"Si145": "H150 1.48, H151 1.48, H152 1.48, Si146 2.34", "Si146": "H149 1.48, H148 1.48, H147 1.48, Si145 2.34"}, "loewdin_charges_e": {"Si145": 0.4, "Si146": 0.4, "mean of all atoms": 0.05}, "homo_lumo_gap_eV": {"r²SCAN+rVV10": 7.19, "HSE06-D3(BJ)": 7.45}}, {"state": "the adsorbed complex", "is": "a minimum off the path, the lowest that was found with the gas whole, which may lie at another site", "energy_eV": -0.63, "lengths_Å": {"Si145–Si146": 2.34, "H147–Si11": 1.79, "Si146–Si11": 3.1}, "stiff_vibrations_per_cm": [1813, 2212, 2220, 2228, 2232, 2250], "bonded_neighbours_Å": {"Si11": "H147 1.79, Si27 2.37, Si23 2.37, Si12 2.41", "Si145": "H152 1.48, H151 1.48, H150 1.48, Si146 2.34", "Si146": "H148 1.48, H149 1.48, H147 1.56, Si145 2.34", "H147": "Si146 1.56, Si11 1.79"}, "loewdin_charges_e": {"Si11": 0.24, "Si145": 0.4, "Si146": 0.5, "H147": -0.08, "mean of all atoms": 0.04}, "gap_eV": {"r²SCAN+rVV10": 0.45, "HSE06-D3(BJ)": 0.82}, "dipole_e_Å": 0.03, "other_bonds_since_the_reactants": "Si11–H147 formed"}, {"state": "the path's start", "is": "a minimum", "energy_eV": -0.57, "lengths_Å": {"Si145–Si11": 2.95, "Si146–Si12": 3.46, "Si145–Si146": 2.34}, "stiff_vibrations_per_cm": [1749, 2181, 2194, 2213, 2230, 2243], "bonded_neighbours_Å": {"Si11": "H151 1.73, Si27 2.37, Si23 2.37, Si12 2.41", "Si12": "Si24 2.40, Si28 2.40, Si11 2.41", "Si145": "H152 1.48, H150 1.49, H151 1.58, Si146 2.34", "Si146": "H148 1.48, H147 1.48, H149 1.49, Si145 2.34"}, "loewdin_charges_e": {"Si11": 0.24, "Si12": -0.19, "Si145": 0.49, "Si146": 0.42, "mean of all atoms": 0.04}, "gap_eV": {"r²SCAN+rVV10": 0.47, "HSE06-D3(BJ)": 0.84}, "dipole_e_Å": 0.05, "other_bonds_since_the_reactants": "Si11–H151 formed"}, {"state": "the saddle", "is": "a saddle", "energy_eV": 0.04, "lengths_Å": {"Si145–Si11": 2.84, "Si146–Si12": 2.54, "Si145–Si146": 2.54}, "angles_deg": {"Si146–Si145–Si11": 93, "Si145–Si146–Si12": 77}, "imaginary_wavenumber_per_cm": 258, "stiff_vibrations_per_cm": [1641, 1900, 2078, 2102, 2112, 2180], "bonded_neighbours_Å": {"Si11": "H151 1.64, Si23 2.36, Si27 2.37, Si12 2.39, Si145 2.84", "Si12": "Si28 2.37, Si11 2.39, Si24 2.40, Si146 2.54", "Si145": "H152 1.50, H150 1.51, H151 1.66, Si146 2.54, Si11 2.84", "Si146": "H147 1.49, H149 1.50, H148 1.53, Si12 2.54, Si145 2.54"}, "loewdin_charges_e": {"Si11": 0.22, "Si12": -0.03, "Si145": 0.38, "Si146": 0.38, "mean of all atoms": 0.04}, "gap_eV": {"r²SCAN+rVV10": 0.39, "HSE06-D3(BJ)": 0.77}, "dipole_e_Å": -0.29, "other_bonds_since_the_reactants": "Si11–H151 formed"}, {"state": "the path's end", "is": "a minimum", "energy_eV": -2.61, "lengths_Å": {"Si145–Si11": 2.34, "Si146–Si12": 2.34, "Si145–Si146": 4.2}, "stiff_vibrations_per_cm": [2190, 2193, 2207, 2211, 2214, 2219], "bonded_neighbours_Å": {"Si11": "Si145 2.34, Si23 2.38, Si27 2.38, Si12 2.41", "Si12": "Si146 2.34, Si28 2.38, Si24 2.38, Si11 2.41", "Si145": "H151 1.49, H152 1.49, H150 1.49, Si11 2.34", "Si146": "H147 1.49, H149 1.49, H148 1.49, Si12 2.34"}, "loewdin_charges_e": {"Si11": 0.01, "Si12": 0.03, "Si145": 0.4, "Si146": 0.41, "mean of all atoms": 0.04}, "gap_eV": {"r²SCAN+rVV10": 0.48, "HSE06-D3(BJ)": 0.85}, "dipole_e_Å": -0.23}]}, "structures": {"about": "Positions in Å of the reacting groups and the atoms that hold them, with the vacuum along +z. The slab is periodic in its plane, so two bonded atoms may be printed a cell apart. The minima and saddles are r²SCAN+rVV10's.", "the path's start": "Si11 8.72 7.82 14.60; Si12 11.06 7.79 15.14; Si23 7.93 5.76 13.71; Si24 11.59 5.95 13.71; Si27 7.93 9.86 13.68; Si28 11.59 9.65 13.72; Si145 8.66 7.74 17.55; Si146 10.27 9.32 18.14; H147 11.40 8.58 18.75; H148 10.73 10.16 17.01; H149 9.66 10.21 19.17; H150 7.40 7.78 18.35; H151 7.99 8.05 16.15; H152 9.13 6.34 17.45", "the saddle": "Si11 8.58 7.80 14.68; Si12 10.95 7.86 14.98; Si23 7.91 5.75 13.71; Si24 11.60 5.92 13.73; Si27 7.93 9.85 13.69; Si28 11.59 9.72 13.65; Si145 9.04 7.42 17.45; Si146 11.27 8.64 17.37; H147 11.96 7.59 18.16; H148 12.38 9.50 16.76; H149 10.71 9.69 18.28; H150 7.83 7.44 18.35; H151 8.09 8.00 16.22; H152 9.13 6.00 16.97", "the path's end": "Si11 8.49 7.80 14.88; Si12 10.90 7.80 14.90; Si23 7.94 5.81 13.70; Si24 11.58 5.89 13.66; Si27 7.94 9.79 13.70; Si28 11.58 9.71 13.66; Si145 7.70 7.80 17.09; Si146 11.89 7.80 17.02; H147 11.51 6.58 17.77; H148 13.37 7.82 16.84; H149 11.48 9.01 17.78; H150 6.21 7.79 17.06; H151 8.17 9.02 17.80; H152 8.19 6.60 17.81"}, "notes_on_the_results": {"doubts": ["Another proposed path, which might be lower, came to nothing in DFT. A fragment took another site first."]}, "run_times": ["relaxations with the learned potential PET-MAD and D3(BJ) (144 atoms): 79 s on 8 vCPUs (AMD EPYC).", "r²SCAN+rVV10 relaxation in our DFT code, with the learned potential PET-MAD choosing the steps, 20 runs (144 to 152 atoms): 84 to 876 s each on 16 vCPUs (AMD EPYC, AMD EPYC 9755, Intel Xeon, Intel Xeon 6975P-C).", "r²SCAN+rVV10 single point in our DFT code, with a search for lower electronic states, 23 runs (144 to 152 atoms): 157 to 550 s each on 16 vCPUs (AMD EPYC, AMD EPYC 9755, Intel Xeon, Intel Xeon 6975P-C).", "search for the step's paths with the learned potential PET-MAD and D3(BJ), 2 runs (152 atoms): 7,271 to 8,411 s each on 16 vCPUs (AMD EPYC, Intel Xeon).", "r²SCAN+rVV10 relaxation of a molecule in our DFT code, with the learned potential PET-MAD choosing the steps (8 atoms): 16 s on 8 vCPUs (AMD EPYC).", "r²SCAN+rVV10 single point of a molecule in our DFT code, with a search for lower electronic states (8 atoms): 25 s on 8 vCPUs (AMD EPYC).", "r²SCAN+rVV10 search for saddles and their ends in our DFT code, with the learned potential PET-MAD choosing the steps, 2 runs (152 atoms): 7,158 to 18,114 s each on 16 vCPUs (AMD EPYC).", "search for the lowest product with the learned potential PET-MAD and D3(BJ) (152 atoms): 577 s on 16 vCPUs (AMD EPYC).", "rev-vdW-DF2 single point of a molecule in our DFT code, with a search for lower electronic states (8 atoms): 11 s on 8 vCPUs (AMD EPYC).", "RPBE single point of a molecule in our DFT code, with a search for lower electronic states (8 atoms): 6 s on 8 vCPUs (AMD EPYC).", "HSE06-D3(BJ) single point of a molecule in our DFT code, with a search for lower electronic states (8 atoms): 13 s on 8 vCPUs (AMD EPYC).", "rev-vdW-DF2 single point in our DFT code, with a search for lower electronic states, 3 runs (144 to 152 atoms): 115 to 233 s each on 16 vCPUs (AMD EPYC, AMD EPYC 9755, Intel Xeon).", "RPBE single point in our DFT code, with a search for lower electronic states, 3 runs (144 to 152 atoms): 56 to 123 s each on 16 vCPUs (AMD EPYC, AMD EPYC 9755).", "HSE06-D3(BJ) single point in our DFT code, with a search for lower electronic states (144 atoms): 23 s on one H200.", "HSE06-D3(BJ) single point in our DFT code, with a search for lower electronic states (152 atoms): 2,467 s on 16 vCPUs (Intel Xeon).", "r²SCAN+rVV10 force constants by finite differences in our DFT code, 6 runs (144 to 152 atoms): 466 to 2,452 s each on 16 vCPUs (AMD EPYC, AMD EPYC 9755, Intel Xeon).", "r²SCAN+rVV10 force constants by finite differences in our DFT code (8 atoms): 80 s on 8 vCPUs (AMD EPYC).", "HSE06-D3(BJ) single point in our DFT code, with a search for lower electronic states (152 atoms): 22 s on one H100.", "rev-vdW-DF2 single points on 4 structures in our DFT code, with a search for lower electronic states (152 atoms): 509 s on 16 vCPUs (Intel Xeon 6975P-C).", "RPBE single points on 4 structures in our DFT code, with a search for lower electronic states (152 atoms): 432 s on 16 vCPUs (Intel Xeon 6975P-C).", "HSE06-D3(BJ) single points on 4 structures in our DFT code, with a search for lower electronic states (152 atoms): 82 s on one H100.", "search for paths from the adsorbed complex with the learned potential PET-MAD and D3(BJ) (152 atoms): 5,468 s on 8 vCPUs (AMD EPYC 9755)."]}